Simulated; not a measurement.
{"formula": "Ba2TmCu4O8", "space_group": "Cmmm", "property": "altermagnetism and spin splitting", "method": {"name": "r²SCAN", "program": "our DFT code", "known_error": "Its classing of a given order agreed with a second analysis for all 137 antiferromagnets in our tests, so it is as sure as the calculated order and structure."}, "notes": ["These values belong to the calculated collinear order, which may well not be the real one, and another order would have others.", "In the calculated order, spins are parallel out to 3.22 Å, and opposed in all of the Cu2–Cu2 pairs at 3.84 Å and in all at 5.01 Å. An element's sites are numbered as they come in the structure. The real crystal's pattern can be another.", "The class leaves out the moments of the 4f electrons that are held in the core, and so holds only while those have no order of their own.", "The remaining notes are on the crystal's structure and ground state.", "Tm is calculated as trivalent, with its 4f electrons held in the core, so their moment and levels are left out. Its PAW file is pslibrary's, regenerated with an added f projector that was set by agreement with VASP.", "Without a U, r²SCAN can turn an insulating oxide or halide with moments into a metal.", "r²SCAN can give a metal moments that are too large, or that the real one lacks, and can choose the wrong order."], "structure": {"cell": {"a": 3.842, "b": 27.057, "c": 3.833}, "sites": [["Ba", "4i", 0, 0.1346, 0], ["Tm", "2a", 0, 0, 0], ["Cu", "4j", 0, 0.2873, 0.5], ["Cu", "4j", 0, 0.4404, 0.5], ["O", "4i", 0, 0.4487, 0], ["O", "4j", 0, 0.0511, 0.5], ["O", "4j", 0, 0.2181, 0.5], ["O", "4j", 0, 0.3546, 0.5]], "relaxed_in": "r²SCAN", "starting_structure": "a calculated one from the Materials Project"}, "values": {"is_altermagnet_without_4f_moments": false, "largest_spin_moment_within_a_sphere_without_4f_moments_μB": 0.47}, "ground_state": {"method": "r²SCAN", "program": "our DFT code", "energy_above_hull_meV_per_atom": 0, "magnetic_order_without_4f_moments": "antiferromagnetic"}, "notes_on_the_results": {"notes": ["It isn't an altermagnet, since a translation takes one spin's atoms to the other's, which makes the two spins' bands the same at every k-point. None of the orders that were searched is one."]}}